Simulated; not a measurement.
{"formula": "CdSiP2", "space_group": "I-42d", "property": "relaxed structure and ground state", "method": {"name": "vdW-DF3-opt2", "program": "VASP 6.6.1", "in_general": "The crystal is relaxed with density functional theory in VASP, a plane-wave PAW code, using vdW-DF3-opt2, a nonlocal van der Waals functional, with spin. DFT starts from a learned potential's guess (PET-MAD or PET-OMat) where that lies near the starting structure, and from the starting structure too where the guess goes far. A few collinear magnetic orders are tried wherever a moment survives, and the relaxation keeps the starting symmetry unless such an order lowers it. All this is at 0 K, for perfectly ordered crystals, without zero-point energy, spin–orbit coupling or a Hubbard U. VASP gives the energies, forces and stresses, and our own optimiser moves the atoms and the cell, with the stress corrected for the finite cutoff."}, "structure": {"cell": {"a": 5.681, "c": 10.533}, "sites": [["Cd", "4a", 0, 0, 0], ["Si", "4b", 0, 0, 0.5], ["P", "8d", 0.2938, 0.25, 0.125]], "relaxed_in": "vdW-DF3-opt2", "starting_structure": "a calculated one from the Open Quantum Materials Database", "before_relaxation": {"space_group": "I-42d", "cell": {"a": 5.714, "c": 10.494}, "sites": [["Cd", "4a", 0, 0, 0], ["Si", "4b", 0, 0, 0.5], ["P", "8d", 0.296, 0.25, 0.125]]}}, "values": {"volume_Å3_per_atom": 21.25, "density_g_per_cm3": 3.96, "formation_energy_eV_per_atom": -0.204, "band_gap_eV": 1.34, "least_direct_gap_eV": 1.34, "magnetic_order": "none"}, "notes_on_the_results": {"notes": ["Relaxed CdSiP₂: space group I-42d, 8 atoms in the primitive cell, 21.25 Å³ per atom, 3.96 g/cm³", "Neighbours: Cd has 4 P at 2.56 Å [CdP₄ tetrahedron, angles 105 to 118°]. Si has 4 P at 2.26 Å [SiP₄ tetrahedron]. P has 2 Si at 2.26 Å (118° apart) and 2 Cd at 2.56 Å. The shortest Cd–Cd distance is 3.87 Å, Cd–Si 3.87 Å and Si–Si 3.87 Å.", "Formation energy: −0.204 eV per atom, from hcp Cd (space group P6_3/mmc), Si (space group Fd-3m) and black P (space group Cmce; measured enthalpies start from red P or else from white P, which lies higher).", "Magnetism: no moments survive from a start with parallel spins.", "Band gap (vdW-DF3-opt2): 1.34 eV, direct, at Γ."]}, "run_times": {"this_calculation": ["VASP, vdW-DF3-opt2 single point, 2 runs (8 atoms): 33 s (147 k-points) and 6.3 min (32 k-points, spin-polarised, light settings) on 16 vCPUs.", "The learned potential PET-OMat, finite-difference Hessian to precondition DFT's relaxation (8 atoms): 8 s on 4 vCPUs (AMD EPYC).", "VASP, vdW-DF3-opt2 relaxation (8 atoms, 32 k-points, 3 steps): 59 s on 16 vCPUs (Intel Xeon).", "VASP, vdW-DF3-opt2 single point with band energies (8 atoms, 75 k-points, bands at 49 k-points): 40 s on 16 vCPUs (Intel Xeon).", "Together these used 2.3 vCPU-hours."]}}